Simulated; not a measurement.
{"formula": "Zr3Pd4Bi4", "space_group": "I-42m", "property": "electronic permittivity and Born charges", "method": {"name": "HSE06 perturbation theory, with the ions held, on the structure from r²SCAN", "program": "dft", "known_error": "In our tests of HSE06 on 19 crystals without moments, the electronic permittivity was typically 2% from the measured one, and at worst 35% too low."}, "notes": ["The structure's stability wasn't tested in HSE06.", "The values leave out spin–orbit coupling.", "The remaining notes are on the crystal's structure and ground state.", "Without spin–orbit coupling, the gap in r²SCAN of a compound of Pb, Bi or Po can be far wider than the real one, as it is in PbTe and Bi₂Te₃."], "caution": "Some of these results are doubtful; see the notes after them.", "values": {"electronic_permittivity": null, "refractive_index": null, "principal_refractive_indices": null, "birefringence": null, "reflectance_below_the_gap": null, "electronic_polarisability_Å3_per_formula_unit": null, "electronic_permittivity_tensor": null, "born_charges_e": null}, "structure": {"cell": {"a": 6.483, "c": 12.716}, "sites": [["Zr", "2a", 0, 0, 0], ["Zr", "4d", 0, 0.5, 0.25], ["Pd", "8i", 0.234, 0.234, 0.1298], ["Bi", "4c", 0, 0.5, 0], ["Bi", "4e", 0, 0, 0.2675]], "relaxed_in": "r²SCAN", "starting_structure": "a calculated one from the Open Quantum Materials Database"}, "ground_state": {"method": "r²SCAN", "program": "dft", "energy_above_hull_meV_per_atom": 0, "magnetic_order": "none"}, "notes_on_the_results": {"notes": ["Those differ slightly, which adds to the error of any difference between the runs, and can by itself fail a check.", "The numbers that follow are only as calculated, and are too unsure to count as results. The response to a field didn't converge with the k-points of our usual mesh, and no finer one was run.", "Electronic permittivity ε∞, with the ions held: 18.21 in the plane of a and b and 17.58 along c, with a mean of 18.00. Well below the gap and above the vibrations, the mean gives a refractive index of 4.243, and the birefringence is 0.075, with the lower index for a field along c.", "Born charges in e, as means over directions: Zr1 +3.02 (principal values +2.13, +3.46 and +3.46), Zr2 +2.86 (principal values +2.68, +2.68 and +3.22), Pd −2.76, Bi1 +0.35 (principal values −0.12, −0.11 and +1.28), Bi2 +0.80 (principal values +0.32, +0.73 and +1.35).", "Where the gap without exact exchange is narrow or closed, as it is here, HSE06's electronic permittivity can be far off."]}, "run_times": {"this_property": ["HSE06 single point (11 atoms, 32 k-points): 24 s on 16 vCPUs (AMD EPYC).", "HSE06 DFPT permittivity and Born charges with their ground state (11 atoms, 32 k-points): 11 min on 32 vCPUs (AMD EPYC).", "r²SCAN DFPT permittivity and Born charges with their ground state (11 atoms, 32 k-points): 3.6 min on 4 vCPUs (AMD EPYC).", "r²SCAN DFPT permittivity and Born charges with their ground state (11 atoms, 5×5×5 k-mesh, further k-points of its own for the field's response): 58 s on 16 vCPUs (AMD EPYC).", "Together these used 6.5 vCPU-hours."]}}